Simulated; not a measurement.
{"material": "amorphous Sc₂Zn₂O₅ on GaN", "family": "amorphous insulators on GaN and silicon carbide", "design": {"channel": "GaN", "host": "Zn", "guest": "Sc", "share": 0.5, "nitrogen": 0}, "what": "one cell of amorphous Sc₂Zn₂O₅", "formula": "Sc26Zn26O65", "method": "Quenched from the melt with the learned potential PET-MAD, which also gave the vibrations, and relaxed with its cell in r²SCAN (our DFT code). The gap with vibrations is from one snapshot, so its difference from the gap at rest is noisy. A gap is at Γ. It passes over one filled level for every 20 anions, and up to as many empty ones that are spread over fewer than ten atoms. The optical permittivity is from r²SCAN in VASP.", "check_against_measurements": {"summary": "Barriers for holes were compared with 18 photoemission values from three groups, mostly of simple oxides on GaN. A change of insulator within one group's values was 0.63 eV off, against 1.03 eV for predicting no change, but among the metal oxides alone it was hardly better than predicting no change. Barriers for electrons failed the same check (1.6 eV off, no better than no change), and oxynitrides, the interface's own dipole and the other properties are unchecked.", "properties": {"barrier for holes": {"bar": "missed, with an error in a change of 0.63 eV, where 0.5 was allowed and predicting no change gives 1.03", "least_change_taken_as_resolved": "0.65 eV"}}, "failed": {"barrier for electrons": "an error in a change of 1.63 eV, against a bar of 0.50 and 1.60 for predicting no change"}}, "known_limit": "Against 12 measured cases on GaN and SiC, ten of this method's conduction edges were within about 0.8 eV, as often high as low. MgO's was about 3 eV too low, and that of an oxide of Al and Ti 1.5 eV too high. So a change in the barrier for electrons between insulators was no better than predicting none.", "caveats": ["By our own rule, a cell is partly crystallised if its cations' strongest Bragg peak is over half a perfect crystal's. Glassy ones have 0.15 to 0.4 of it, and some lie between.", "The hybrid's gaps of these glasses can miss those of real films by about 2 eV either way. Silica's is 9.9 eV against a measured 8.9 (Afanas'ev and Stesmans, 2000), and MgO's barriers on GaN are 2.3 eV for holes and 0.1 for electrons, against a measured 1.2 and 2.8 (Supardan and colleagues, 2019)."], "quench_ps": 15.0, "partly_crystallised": false, "density_g_cm3": 4.38, "optical_permittivity_zz": 3.92, "gap_ev": {"r2scan": 2.884, "hse06": 4.033, "dielectric_dependent_pbe0": 4.819, "dielectric_dependent_pbe0_with_vibrations": 4.659}, "cations": {"Sc": {"anions_around": 5.731, "median_bond_angstrom": 2.113}, "Zn": {"anions_around": 4.077, "median_bond_angstrom": 1.988}}, "largest_force_left_ev_angstrom": 0.025, "structure_from_learned_potential": {"lattice_angstrom": [[11.429, 0.0, 0.0], [0.0, 11.429, 0.0], [0.0, 0.0, 11.429]], "sites_fractional": [["O", 0.6662, 0.4563, 0.9455], ["Sc", 0.3584, 0.1131, 0.5385], ["O", 0.3427, 0.5245, 0.5351], ["O", 0.5696, 0.5726, 0.7268], ["Sc", 0.8321, 0.6475, 0.1908], ["O", 0.3141, 0.2746, 0.5997], ["Sc", 0.357, 0.3638, 0.4468], ["Zn", 0.82, 0.1935, 0.6162], ["O", 0.3777, 0.7744, 0.5606], ["Sc", 0.8738, 0.8238, 0.8854], ["Zn", 0.213, 0.5624, 0.8065], ["O", 0.5215, 0.4438, 0.396], ["O", 0.2112, 0.6543, 0.0923], ["Zn", 0.8928, 0.4208, 0.4446], ["O", 0.1672, 0.3725, 0.4483], ["O", 0.2611, 0.2801, 0.8535], ["O", 0.8077, 0.0493, 0.2085], ["O", 0.8838, 0.5245, 0.3084], ["Zn", 0.411, 0.896, 0.6796], ["Sc", 0.9386, 0.9392, 0.5517], ["O", 0.4892, 0.84, 0.2344], ["O", 0.7321, 0.7246, 0.8975], ["O", 0.8652, 0.2777, 0.177], ["O", 0.6607, 0.2096, 0.9874], ["O", 0.4001, 0.1294, 0.9766], ["Sc", 0.6296, 0.3286, 0.4746], ["Zn", 0.4322, 0.595, 0.4099], ["Zn", 0.7253, 0.7807, 0.4622], ["Sc", 0.486, 0.2757, 0.0008], ["Sc", 0.0988, 0.2458, 0.5638], ["O", 0.4931, 0.6734, 0.002], ["Zn", 0.1552, 0.317, 0.2832], ["O", 0.9324, 0.2644, 0.4915], ["Sc", 0.9289, 0.9035, 0.1974], ["Zn", 0.3832, 0.3069, 0.7413], ["O", 0.8764, 0.7781, 0.5072], ["O", 0.1329, 0.6184, 0.6736], ["Sc", 0.1326, 0.9122, 0.9971], ["O", 0.0675, 0.3616, 0.6984], ["Zn", 0.969, 0.6658, 0.4138], ["O", 0.9011, 0.5598, 0.0552], ["O", 0.6539, 0.5845, 0.2098], ["O", 0.5787, 0.0826, 0.2529], ["Zn", 0.6698, 0.5604, 0.3734], ["O", 0.4873, 0.9869, 0.5205], ["Zn", 0.4476, 0.975, 0.9687], ["O", 0.3649, 0.607, 0.8162], ["Sc", 0.1007, 0.3238, 0.8692], ["O", 0.0554, 0.1849, 0.2787], ["Sc", 0.6289, 0.0721, 0.4282], ["Sc", 0.2809, 0.4891, 0.1451], ["O", 0.9804, 0.9815, 0.3735], ["O", 0.976, 0.5357, 0.5383], ["O", 0.9884, 0.8067, 0.0257], ["O", 0.5777, 0.6924, 0.4474], ["Zn", 0.1579, 0.0065, 0.6755], ["Sc", 0.4848, 0.8435, 0.4163], ["O", 0.1152, 0.4262, 0.1585], ["O", 0.0964, 0.4938, 0.8992], ["O", 0.0067, 0.2044, 0.9499], ["O", 0.1948, 0.1042, 0.4828], ["O", 0.4463, 0.8528, 0.8384], ["Sc", 0.0563, 0.643, 0.9915], ["Zn", 0.2189, 0.7965, 0.4833], ["O", 0.239, 0.8619, 0.3225], ["O", 0.482, 0.2157, 0.4465], ["O", 0.7962, 0.0563, 0.5114], ["Zn", 0.5196, 0.6875, 0.167], ["Zn", 0.6926, 0.4928, 0.6559], ["O", 0.0188, 0.1058, 0.6529], ["Sc", 0.7956, 0.5635, 0.9095], ["Sc", 0.1522, 0.037, 0.3183], ["Sc", 0.953, 0.0798, 0.8259], ["O", 0.4004, 0.5856, 0.2451], ["O", 0.8201, 0.4528, 0.7689], ["O", 0.3255, 0.3483, 0.271], ["Zn", 0.4291, 0.6285, 0.6518], ["O", 0.9457, 0.658, 0.8318], ["O", 0.0745, 0.9967, 0.1418], ["Sc", 0.8922, 0.1435, 0.3555], ["Zn", 0.0712, 0.7731, 0.7317], ["Sc", 0.6493, 0.9306, 0.1966], ["Zn", 0.7169, 0.0596, 0.9554], ["O", 0.72, 0.2267, 0.368], ["O", 0.6071, 0.9404, 0.0166], ["O", 0.8073, 0.173, 0.7851], ["Zn", 0.348, 0.931, 0.2002], ["O", 0.1343, 0.0163, 0.8589], ["O", 0.3143, 0.0825, 0.261], ["O", 0.736, 0.475, 0.4962], ["O", 0.5132, 0.3377, 0.8317], ["O", 0.1118, 0.8676, 0.5901], ["O", 0.5475, 0.2976, 0.1709], ["O", 0.1673, 0.7575, 0.8814], ["Sc", 0.1583, 0.5332, 0.521], ["Sc", 0.6994, 0.3091, 0.8277], ["Sc", 0.9799, 0.5184, 0.7128], ["Zn", 0.5228, 0.4556, 0.2107], ["O", 0.9834, 0.7395, 0.2535], ["O", 0.3245, 0.0426, 0.7016], ["O", 0.3067, 0.8905, 0.0397], ["O", 0.6687, 0.2993, 0.6412], ["O", 0.4047, 0.4387, 0.0295], ["O", 0.7741, 0.8101, 0.1778], ["O", 0.8613, 0.9878, 0.9477], ["Sc", 0.335, 0.7394, 0.9439], ["Sc", 0.509, 0.52, 0.8947], ["O", 0.9343, 0.8984, 0.7393], ["Zn", 0.9899, 0.1664, 0.1124], ["Sc", 0.7035, 0.2079, 0.1794], ["Zn", 0.4361, 0.195, 0.2613], ["Zn", 0.2757, 0.112, 0.8641], ["Zn", 0.1596, 0.7258, 0.2435], ["Zn", 0.5884, 0.7934, 0.9194], ["Zn", 0.9466, 0.4243, 0.1713], ["O", 0.1523, 0.6557, 0.4038], ["O", 0.6512, 0.9049, 0.3823]]}, "structure_after_r2scan": {"lattice_angstrom": [[11.502, -0.048, -0.01], [-0.048, 11.664, -0.081], [-0.01, -0.081, 11.047]], "sites_fractional": [["O", 0.6676, 0.4601, 0.9445], ["Sc", 0.3539, 0.1101, 0.5189], ["O", 0.3414, 0.5222, 0.5398], ["O", 0.5728, 0.572, 0.7251], ["Sc", 0.8313, 0.6454, 0.1924], ["O", 0.3065, 0.269, 0.5938], ["Sc", 0.3565, 0.3642, 0.4464], ["Zn", 0.8227, 0.1942, 0.6205], ["O", 0.3785, 0.7743, 0.5586], ["Sc", 0.8706, 0.8294, 0.8888], ["Zn", 0.2162, 0.5706, 0.8026], ["O", 0.5196, 0.4441, 0.3976], ["O", 0.2092, 0.6486, 0.0915], ["Zn", 0.8944, 0.418, 0.4403], ["O", 0.1648, 0.372, 0.4453], ["O", 0.2685, 0.2822, 0.8669], ["O", 0.8052, 0.0463, 0.2112], ["O", 0.8927, 0.52, 0.3015], ["Zn", 0.409, 0.9056, 0.6771], ["Sc", 0.937, 0.9394, 0.5529], ["O", 0.4901, 0.8398, 0.2369], ["O", 0.7306, 0.7283, 0.8933], ["O", 0.8646, 0.2732, 0.1725], ["O", 0.6526, 0.2094, 0.9849], ["O", 0.3961, 0.1255, 0.9858], ["Sc", 0.6289, 0.3267, 0.4721], ["Zn", 0.4315, 0.5942, 0.4139], ["Zn", 0.7281, 0.7767, 0.4607], ["Sc", 0.48, 0.2729, 0.0002], ["Sc", 0.0975, 0.2482, 0.5675], ["O", 0.4955, 0.6769, 0.0016], ["Zn", 0.1521, 0.3149, 0.2747], ["O", 0.9311, 0.2665, 0.4933], ["Sc", 0.9273, 0.9022, 0.1937], ["Zn", 0.3791, 0.3055, 0.7378], ["O", 0.8784, 0.7769, 0.5064], ["O", 0.1327, 0.6221, 0.6695], ["Sc", 0.137, 0.9134, 0.9945], ["O", 0.0716, 0.3569, 0.7111], ["Zn", 0.971, 0.6618, 0.4169], ["O", 0.9007, 0.5621, 0.0503], ["O", 0.6525, 0.584, 0.2092], ["O", 0.5796, 0.078, 0.2515], ["Zn", 0.663, 0.5582, 0.3771], ["O", 0.488, 0.9887, 0.5229], ["Zn", 0.449, 0.9762, 0.9712], ["O", 0.3678, 0.6077, 0.8189], ["Sc", 0.1104, 0.3331, 0.8921], ["O", 0.0556, 0.1828, 0.2814], ["Sc", 0.6318, 0.0698, 0.4321], ["Sc", 0.2798, 0.4874, 0.1439], ["O", 0.9784, 0.981, 0.3721], ["O", 0.979, 0.5301, 0.5381], ["O", 0.9913, 0.8112, 0.0251], ["O", 0.5793, 0.6914, 0.4536], ["Zn", 0.1565, 0.0134, 0.6658], ["Sc", 0.4934, 0.8419, 0.4216], ["O", 0.1155, 0.4078, 0.1311], ["O", 0.0957, 0.5041, 0.8928], ["O", 0.0107, 0.2077, 0.9485], ["O", 0.1809, 0.1002, 0.4924], ["O", 0.4443, 0.8534, 0.8371], ["Sc", 0.0538, 0.6487, 0.989], ["Zn", 0.2187, 0.7948, 0.4831], ["O", 0.225, 0.8648, 0.3185], ["O", 0.4833, 0.2189, 0.4488], ["O", 0.7979, 0.0571, 0.5135], ["Zn", 0.5192, 0.6865, 0.1722], ["Zn", 0.6959, 0.493, 0.6547], ["O", 0.0101, 0.1063, 0.6521], ["Sc", 0.7927, 0.5705, 0.9029], ["Sc", 0.1456, 0.0343, 0.3224], ["Sc", 0.955, 0.0815, 0.8289], ["O", 0.3981, 0.5854, 0.2457], ["O", 0.8237, 0.4537, 0.767], ["O", 0.3216, 0.3477, 0.2651], ["Zn", 0.433, 0.6337, 0.6534], ["O", 0.9444, 0.6636, 0.8284], ["O", 0.0739, 0.0001, 0.1401], ["Sc", 0.8902, 0.1419, 0.3571], ["Zn", 0.0676, 0.7732, 0.7287], ["Sc", 0.6535, 0.93, 0.1921], ["Zn", 0.7198, 0.0663, 0.9366], ["O", 0.7203, 0.2218, 0.3686], ["O", 0.6111, 0.9459, 0.0069], ["O", 0.8, 0.1668, 0.7941], ["Zn", 0.3487, 0.9312, 0.2134], ["O", 0.1349, 0.0195, 0.8576], ["O", 0.3267, 0.075, 0.3046], ["O", 0.7382, 0.4702, 0.491], ["O", 0.511, 0.3394, 0.83], ["O", 0.1104, 0.8691, 0.589], ["O", 0.5467, 0.2939, 0.1754], ["O", 0.1708, 0.7602, 0.8806], ["Sc", 0.1595, 0.5326, 0.5163], ["Sc", 0.6973, 0.3119, 0.8301], ["Sc", 0.9866, 0.5134, 0.7192], ["Zn", 0.5201, 0.4542, 0.2033], ["O", 0.98, 0.7388, 0.2522], ["O", 0.3236, 0.0476, 0.6965], ["O", 0.3086, 0.8918, 0.0463], ["O", 0.6736, 0.2988, 0.6423], ["O", 0.4132, 0.4411, 0.0368], ["O", 0.7742, 0.8075, 0.1747], ["O", 0.8634, 0.9912, 0.9577], ["Sc", 0.3373, 0.7418, 0.9466], ["Sc", 0.5105, 0.5205, 0.8959], ["O", 0.9326, 0.9019, 0.7412], ["Zn", 0.9901, 0.1611, 0.1114], ["Sc", 0.7021, 0.2037, 0.176], ["Zn", 0.4412, 0.1893, 0.2634], ["Zn", 0.2747, 0.1151, 0.8636], ["Zn", 0.1545, 0.7272, 0.2399], ["Zn", 0.588, 0.7959, 0.9151], ["Zn", 0.9455, 0.4199, 0.161], ["O", 0.1534, 0.655, 0.4004], ["O", 0.6563, 0.9038, 0.3871]]}, "run_times": ["r²SCAN and HSE06 on the channel's crystal in our DFT code (4 atoms): 11 s on 16 vCPUs (Intel Xeon).", "melt, quench and vibrations of the glass with PET-MAD, 6 runs (117 atoms): 2,335 to 2,474 s each on 4 vCPUs (AMD EPYC).", "r²SCAN relaxation of the glass in our DFT code, 6 runs (117 atoms): 171 to 664 s each on 16 vCPUs (AMD EPYC, Intel Xeon).", "levels of the glass in our DFT code, once with HSE06 and twice with dielectric-dependent PBE0, 6 runs (117 atoms): 334 to 856 s each on 16 vCPUs (AMD EPYC, Intel Xeon).", "melt and quench of the insulator on the channel with PET-MAD, 10 runs (303 atoms): 978 to 2,049 s each on 16 vCPUs (AMD EPYC, Intel Xeon).", "r²SCAN relaxation of the stack in our DFT code, 10 runs (393 atoms): 326 to 1,011 s each on 16 vCPUs (AMD EPYC, Intel Xeon)."]}